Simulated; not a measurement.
{"formula": "CeAcBeN3", "space_group": "P2_1/m", "property": "refractive index and optical absorption", "method": {"name": "r²SCAN by independent particles, moved to HSE06's gap, without excitons, local fields, phonons or spin–orbit coupling", "program": "dft", "known_error": "In our tests on 54 crystals with direct gaps over 1.2 eV, it missed the refractive index measured below the gap by 3% on average, while Abbe numbers were about a quarter too high, and absorption near the edge was often only half the measured."}, "notes": ["r²SCAN misplaces the f levels of Ce, so the transitions from or to them are unreliable.", "The onsets share the error of HSE06's gap. In our three tests on gaps that end in an empty f level, HSE06 without spin–orbit coupling lay 0 to 1.1 eV above the measured optical gap.", "The remaining notes are on the crystal's structure and ground state.", "The gap in r²SCAN is typically 20 to 30% too narrow, by our tests."], "caution": "Some of these results are doubtful; see the notes after them.", "values": {"refractive_index_at_long_wavelengths": 2.78, "electronic_permittivity": 7.76, "refractive_index_at_589_nm": 3.32, "refractive_index_at_589_nm_by_polarisation": {"at 31° from c": 3.12, "along b": 3.39, "at 43° from a": 3.45}, "birefringence_at_long_wavelengths": 0.155, "birefringence_at_589_nm": 0.328, "abbe_number": null, "onset_of_direct_absorption_at_1_per_μm_eV": 1.95, "onset_above_band_gap_eV": 0.39, "onset_of_direct_absorption_at_10_per_μm_eV": 2.38, "direct_absorption_at_589_nm_per_μm": 2.7, "efficiency_of_an_ideal_solar_cell_0.5_μm_thick_by_direct_absorption_percent": 19.4}, "structure": {"cell": {"a": 7.15, "b": 3.502, "c": 7.527, "beta": 102.16}, "sites": [["Ce", "2e", 0.1831, 0.25, 0.1585], ["Be", "2e", 0.604, 0.25, 0.5692], ["Ac", "2e", 0.2232, 0.25, 0.6798], ["N", "2e", 0.4857, 0.25, 0.3515], ["N", "2e", 0.8455, 0.25, 0.625], ["N", "2e", 0.8494, 0.25, 0.0697]], "relaxed_in": "r²SCAN", "starting_structure": "a calculated one from the Alexandria database"}, "ground_state": {"method": "r²SCAN", "program": "dft", "energy_above_hull_meV_per_atom": 0, "magnetic_order": "none"}, "notes_on_the_results": {"notes": ["Every transition is moved up by 0.45 eV, which makes the least direct gap 1.72 eV, as in HSE06. The band gap in HSE06 is 1.56 eV, and without phonons nothing is absorbed between the two.", "The transition across r²SCAN's least direct gap, at Γ, is forbidden or nearly so: its Kane energy 2|p|²/m is under 0.01 eV. The first transition at that point whose mean Kane energy is 1 eV or more lies 2.67 eV higher.", "Some polarisation reaches 1 per μm at 1.86 eV, and at 2.10 eV all of them do, a spread of 0.24 eV. The first polarisation lies perpendicular to the ab plane and the last along b, 90° apart.", "Up to 9 eV, the mean ε₂, smoothed by 0.1 eV, has peaks of 8.0 at 3.1 eV, 6.1 at 4.5 eV and 7.3 at 8.5 eV.", "Light of 589 nm lies above the direct gap, so the index there is the real part of a complex one, which we haven't tested and which can change fast with the wavelength. The mean index rises by 0.3690 from 656 to 486 nm, for an Abbe number of 6.3, which doesn't count, since the crystal absorbs at or near those wavelengths.", "Sunlight (AM1.5G) offers 27.0 mA/cm² above the band gap of 1.56 eV, of which a film 500 nm thick on a mirror, with no reflection at its front, absorbs 16.9 by direct transitions. With only the radiative loss of a perfect absorber with that gap, a film's efficiency would be 19.4%."]}, "run_times": {"this_property": ["HSE06 single point with band energies (12 atoms, 80 k-points, bands at 4 k-points): 8.1 min on 16 vCPUs (Intel Xeon).", "r²SCAN single point with independent-particle optics, 2 runs (12 atoms, 90 k-points): 40 s (1 k-point for the optics, 65 empty bands) and 7.1 min (87 empty bands, k·p interpolation between the k-points) on 4 vCPUs (Intel Xeon).", "Together these used 2.7 vCPU-hours."]}}